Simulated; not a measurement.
{"formula": "Cu2Ge", "space_group": "I4/mmm", "property": "electric field gradients and quadrupole couplings", "method": {"name": "r²SCAN", "program": "dft", "known_error": "In our tests on 74 crystals, 83 quadrupole couplings of various elements lay typically 10% from the measured ones, and within 25% four times in five, though small ones can be far off."}, "notes": ["The gradients are for atoms at rest. Vzz is the tensor's principal value of largest size. A coupling is the size of eQVzz/h, for the isotope's tabulated quadrupole moment Q (Stone, IAEA, INDC(NDS)-0833, 2021)."], "caution": "Some of these results are doubtful; see the notes after them.", "structure": {"cell": {"a": 3.237, "c": 7.543}, "sites": [["Cu", "4e", 0, 0, 0.3301], ["Ge", "2a", 0, 0, 0]], "relaxed_in": "r²SCAN", "starting_structure": "a calculated one from the Alexandria database"}, "values": {"sites": {"Cu": {"Vzz_1e21_V_per_m2": -2.16, "asymmetry": 0.0, "Vzz_axis": "along c (along its bonds to Cu and Ge)", "isotope": "63Cu", "quadrupole_coupling_size_MHz": 11.5, "highest_NQR_line_MHz": 5.74}, "Ge": {"Vzz_1e21_V_per_m2": -9.88, "asymmetry": 0.0, "isotope": "73Ge", "quadrupole_coupling_size_MHz": 46.8, "highest_NQR_line_MHz": 7.81}}}, "ground_state": {"method": "r²SCAN", "program": "dft", "energy_above_hull_meV_per_atom": 116, "magnetic_order": "none"}, "notes_on_the_results": {"notes": ["By Löwdin's projections, Cu's d orbitals hold 9.74 electrons, and dxy + dx²−y² − (dxz + dyz)/2 − dz² is +0.02, with z along the axis of Vzz. These counts move charge from anions to cations, so they compare only between sites with like neighbours, and to about 0.03 electron. A positive imbalance makes Vzz more positive, but uneven p orbitals, which aren't counted, often outweigh it.", "At Ge, a coarser mesh of k-points may change the gradient by up to a quarter, or by 0.04 × 10²¹ V/m² where it is small.", "The remaining notes are on the crystal's structure and ground state.", "Another structure of this formula, one from Alexandria in space group P4/nmm, lies 35 meV per atom below the crystal."]}, "run_times": {"this_property": ["r²SCAN single point with electric field gradients (3 atoms, 25,725 k-points): 14 s on 16 vCPUs (AMD EPYC).", "r²SCAN single point with electric field gradients (3 atoms, 9,375 k-points): 21 s on 4 vCPUs (AMD EPYC).", "r²SCAN single point (3 atoms, 5,400 k-points): 18 s on 4 vCPUs (AMD EPYC).", "Together these used 6.3 vCPU-minutes."]}}